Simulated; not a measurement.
{"formula": "Y2RuGa", "space_group": "P4/mmm", "property": "plasma frequency and Fermi velocity", "method": {"name": "r²SCAN", "program": "The DFT code and BoltzTraP2 26.3.1", "known_error": "In our tests on 28 metals, its plasma frequencies missed the measured ones by 13% in the median and were mostly too high, most of all in the magnets Fe and FeSn, at 1.7 and 2.6 times the measured."}, "notes": ["BoltzTraP2 interpolated the bands from 231 irreducible k-points. The sums over the Fermi surface are at 300 K, without spin–orbit coupling. The plasma frequency is Drude's, unscreened. All electrons are taken to have one mean free path λ, which isn't calculated. Correlations that make electrons heavier are left out."], "caution": "The crystal's structure or ground state is in some doubt; see the notes after the results.", "structure": {"cell": {"a": 4.882, "c": 3.534}, "sites": [["Y", "2e", 0, 0.5, 0.5], ["Ru", "1a", 0, 0, 0], ["Ga", "1c", 0.5, 0.5, 0]], "relaxed_in": "r²SCAN", "starting_structure": "a calculated one from the Alexandria database"}, "values": {"plasma_frequency_eV": 4.51, "rms_fermi_velocity_1e5_m_per_s": 6.2, "resistivity_times_mean_free_path_1e-16_ohm_m2": 15.9, "lowest_plasma_frequency_eV": 4.48, "highest_plasma_frequency_eV": 4.57, "resistivity_times_mean_free_path_along_best_axis_1e-16_ohm_m2": 15.7, "resistivity_times_mean_free_path_along_worst_axis_1e-16_ohm_m2": 16.0}, "ground_state": {"method": "r²SCAN", "program": "dft", "energy_above_hull_meV_per_atom": 83, "magnetic_order": "none"}, "notes_on_the_results": {"notes": ["The plasma frequency is 4.48 eV in the ab plane and 4.57 along c, with a root mean square of 4.51. On their own k-mesh, these sums have 0.43 states per eV and atom at the Fermi level.", "The resistivity times λ is 16.0 × 10⁻¹⁶ Ω m² in the ab plane and 15.7 along c, with a harmonic mean of 15.9.", "The remaining notes are on the crystal's structure and ground state.", "Another structure of this formula, one built by analogy with a form of Ho₂RuGa, in space group P4/mmm too but with its atoms arranged differently, lies 42 meV per atom below the crystal."]}, "run_times": {"this_property": ["r²SCAN single point with band energies, 3 runs (4 atoms, 504 k-points): from 12 s (bands at 100 k-points) to 17 s (bands at 320 k-points) on 4 vCPUs (Intel Xeon), summing to 42 s.", "BoltzTraP2, band interpolation and Boltzmann transport, 2 runs (4 atoms, 4 bands): 6 s (100 irreducible k-points) and 7 s (231 irreducible k-points) on 4 vCPUs (Intel Xeon).", "Together these used 3.7 vCPU-minutes."]}}